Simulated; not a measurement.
{"formula": "CdS", "space_group": "P6_3mc", "property": "the elastic constants, and the bulk, shear and Young's moduli", "method": {"name": "small strains, starting from the crystal as relaxed in AM05", "program": "VASP 6.6.1", "run_in": "AM05", "as_run": ["VASP strained the relaxed crystal, in AM05."], "in_general": "The cell is strained slightly along each independent direction, its atoms are relaxed, and the elastic constants are read from the stresses, in the ground state's own method and magnetic order. The moduli are Hill's means for a dense polycrystal at 0 K. They say how a perfect crystal gives at first, and nothing of when it yields or breaks. Our DFT code, VASP or ABINIT gives the forces and stresses, and our own scripts fit the constants to them. Outside our DFT code they also relax the atoms, and they correct VASP's stress for its cutoff."}, "notes": ["VASP strained the relaxed crystal, in AM05."], "values": {"bulk_modulus_in_GPa": 58, "shear_modulus_in_GPa": 19, "Young's_modulus_in_GPa": 50}, "structure": {"cell": {"a": 4.137, "c": 6.73}, "sites": [["Cd", "2b", "1/3", "2/3", 0], ["S", "2b", "1/3", "2/3", 0.3765]], "relaxed_in": "AM05", "starting_structure": "a measured one from the Crystallography Open Database"}, "notes_on_the_results": {"notes": ["Elastic constants in GPa (atoms relaxed under strains of about 1%, x along a and y in the plane of a and b): C₁₁ = 84.7, C₁₂ = 48.5, C₁₃ = 41.0, C₃₃ = 92.9, C₄₄ = 16.1.", "A polycrystal, by Hill's mean: bulk modulus 58.2 GPa, shear modulus 18.6 GPa, Young's modulus 50.3 GPa, Poisson's ratio 0.36."]}, "run_times": {"this_calculation": ["The learned potential PET-OMat, finite-difference Hessian to precondition DFT's relaxation, 5 runs (4 atoms): 6 to 8 s each on 4 vCPUs (AMD EPYC), summing to 33 s.", "VASP, AM05 relaxation in a fixed cell for the elastic constants, 5 runs (4 atoms, 245 k-points): from 43 s to 67 s (both of those: 3 steps) on 16 vCPUs, summing to 4.2 min.", "Together these used 70 vCPU-minutes."]}}